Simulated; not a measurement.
{"formula": "Fe4N", "space_group": "Pm-3m", "property": "relaxed structure and ground state", "method": {"name": "optB88-vdW", "program": "VASP 6.6.1", "in_general": "The crystal is relaxed with density functional theory in VASP, a plane-wave PAW code, using optB88-vdW, a nonlocal van der Waals functional, with spin. DFT starts from a learned potential's guess (PET-MAD or PET-OMat) where that lies near the starting structure, and from the starting structure too where the guess goes far. A few collinear magnetic orders are tried wherever a moment survives, and the relaxation keeps the starting symmetry unless such an order lowers it. All this is at 0 K, for perfectly ordered crystals, without zero-point energy, spin–orbit coupling or a Hubbard U. VASP gives the energies, forces and stresses, and our own optimiser moves the atoms and the cell, with the stress corrected for the finite cutoff.", "caveats": ["This functional's exchange is a GGA's, which makes a magnetic insulator's gap far too narrow, or closes it. In our test rev-vdW-DF2 gave NiCl₂ 1.0 eV, where HSE06 gave 4.2.", "This is the accepted structure, with N in an octahedron of Fe. It has also been described in P-43m."]}, "notes": ["This functional's exchange is a GGA's, which makes a magnetic insulator's gap far too narrow, or closes it. In our test rev-vdW-DF2 gave NiCl₂ 1.0 eV, where HSE06 gave 4.2."], "values": {"volume_Å3_per_atom": 10.82, "density_g_per_cm3": 7.29, "formation_energy_eV_per_atom": -0.084, "band_gap_eV": 0.0, "magnetic_order": "ferromagnetic", "net_spin_moment_μB_per_formula_unit": 9.79, "largest_atomic_spin_moment_μB": 2.95}, "structure": {"cell": {"a": 3.782}, "sites": [["Fe", "1a", 0, 0, 0], ["Fe", "3c", 0, 0.5, 0.5], ["N", "1b", 0.5, 0.5, 0.5]], "relaxed_in": "optB88-vdW", "starting_structure": "a calculated one from the Alexandria database", "before_relaxation": {"space_group": "Pm-3m", "cell": {"a": 3.793}, "sites": [["Fe", "1a", 0, 0, 0], ["Fe", "3c", 0, 0.5, 0.5], ["N", "1b", 0.5, 0.5, 0.5]]}}, "notes_on_the_results": {"notes": ["Relaxed Fe₄N: space group Pm-3m, 5 atoms in the primitive cell, 10.82 Å³ per atom, 7.29 g/cm³", "Neighbours: Fe1 has 12 Fe at 2.67 Å [cuboctahedron]. Fe2 has 2 N at 1.89 Å (180° apart) and 12 Fe at 2.67 Å. N has 6 Fe at 1.89 Å [NFe₆ octahedron].", "Formation energy: −0.084 eV per atom, from ferromagnetic bcc Fe (space group Im-3m) and N₂ molecules.", "Magnetism: ferromagnetic, with a net moment of 9.79 μB per formula unit (μ₀M = 2.109 T). The pairs that N bridges at over 140° are Fe–N–Fe at 3.78 Å (180°). The moments within atomic spheres, whose radii are about 0.4 of each atom's shortest bond and so grow with it, are Fe1 2.95, Fe2 2.12, N 0.04 μB.", "This is the lowest state found from 16 collinear starts. On the structure relaxed from parallel spins, rougher runs with fewer k-points give the states these energies in meV per Fe, by the share of pairs that are opposed: parallel, 0; 1/3 of Fe1–Fe2 at 2.67 Å, 2/3 of Fe2–Fe2 at 2.67 Å and 1/3 of bridged Fe2–Fe2 at 3.78 Å, +37; 1/3 of Fe1–Fe2 at 2.67 Å, 1/3 of Fe2–Fe2 at 2.67 Å and 1/3 of bridged Fe2–Fe2 at 3.78 Å, +54; half of Fe1–Fe2 at 2.67 Å, half of Fe2–Fe2 at 2.67 Å and all of bridged Fe2–Fe2 at 3.78 Å, +142. With each relaxed and with the full k-points, the best other state lies 8.7 meV per Fe higher. The best other state turns over less often than the simplest orders do, as with two layers up and two down, or unevenly, as with one spin in four. The lowest of those simplest orders lies at +160 meV per Fe in the rougher runs. The list leaves out further states, from +54 up.", "Band gap (optB88-vdW): none, so it is a metal. The density of states at the Fermi level, averaged over about 0.1 eV, is 0.97 per eV per atom. Its spin polarisation is 51%, in favour of the minority spin."]}, "run_times": {"this_calculation": ["The learned potential PET-OMat, first guess at the structure, which DFT may not use (5 atoms): 9 s on 4 vCPUs (AMD EPYC).", "VASP, optB88-vdW single point, 21 runs: from 32 s (5 atoms, 500 k-points, light settings) to 31 min (10 atoms, 216 k-points, spin-polarised, light settings) on 16 vCPUs, summing to 1.7 h.", "VASP, optB88-vdW single point (20 atoms, 108 k-points, spin-polarised, light settings): 5.6 min on 32 vCPUs (AMD EPYC).", "The learned potential PET-OMat, finite-difference Hessian to precondition DFT's relaxation, 5 runs: from 8 s to 10 s (both of those: 5 atoms) on 4 vCPUs (AMD EPYC), summing to 47 s.", "VASP, optB88-vdW relaxation, 5 runs (spin-polarised): from 2.2 min (5 atoms, 500 k-points, 3 steps) to 43 min (5 atoms, 500 k-points, 7 steps) on 16 vCPUs (AMD EPYC), summing to 94 min.", "VASP, optB88-vdW single point with band energies (5 atoms, 864 k-points, bands at 85 k-points, spin-polarised): 2.2 min on 16 vCPUs (AMD EPYC).", "Together these used 56 vCPU-hours."]}}